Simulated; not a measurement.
{"formula": "C2PCl9", "space_group": "R-3m", "property": "orbital make-up of the electronic states", "method": {"name": "r²SCAN+rVV10, with Löwdin's projections of the states", "program": "our DFT code", "known_error": "In our tests on 61 crystals, our DFT code and VASP agreed within 0.05 eV on a centre and 1 point on a share nine times in ten, but another choice of orbitals often changes a share by 10 to 60% of itself, and typically moves a centre by 0.1 eV, or by 0.3 for an early metal's d and 0.7 for a metal's p."}, "notes": ["Our DFT code projects the states on free atoms' orbitals, made orthogonal by Löwdin's method, and our own script averages over energy, so counts and shares are approximate.", "A shell's centre is the mean energy of the middle 80% of its filled states, over all its element's atoms, and its marks are the means around their 10% and 90% points. Its count includes its share of the bonds, so a formally empty shell has one too.", "Energies are from the valence-band top, and states are counted down to −17 eV. A shell may have gaps between its marks, so its centre is a mean and needn't be a level. Weight in a distant band can pull a mark far out, and the centre too.", "The shares of the highest filled and the lowest empty state are means over any states that are degenerate with them. Those within 0.3 eV can differ, since a flatter band nearby can outweigh that state.", "The remaining notes are on the crystal's structure and ground state.", "In a crystal of molecules, the gap in r²SCAN+rVV10 was typically 35 to 45% narrower than by G₀W₀ in our tests."], "caution": "Some of these results are doubtful; see the notes after them.", "structure": {"cell": {"a": 10.293, "c": 17.363}, "sites": [["C", "6c", 0, 0, 0.127], ["C", "6c", 0, 0, 0.3595], ["P", "6c", 0, 0, 0.2429], ["Cl", "18h", 0.0936, 0.9064, 0.6056], ["Cl", "18h", 0.0936, 0.9064, 0.9073], ["Cl", "18h", 0.1147, 0.8853, 0.2432]], "relaxed_in": "r²SCAN+rVV10", "starting_structure": "a calculated one from the Materials Cloud three-dimensional crystals database, as copied in the data set Massive Atomic Diversity"}, "values": {"filled_shells": {"C 2p": {"electrons_per_atom": 2.9, "centre_eV": null, "lower_mark_eV": null, "upper_mark_eV": -2.3}, "P 3p": {"electrons_per_atom": 2.5, "centre_eV": null, "lower_mark_eV": null, "upper_mark_eV": -2.2}, "Cl 3p": {"electrons_per_atom": 5.1, "centre_eV": -2.21, "lower_mark_eV": -5.9, "upper_mark_eV": -0.5}}, "shares_within_0.3_eV_of_the_valence_band_top_percent": {"Cl 3p": 85, "C 2p": 8, "P 3p": 1, "the rest": 6}, "shares_within_0.3_eV_of_the_conduction_band_bottom_percent": {"Cl 3p": 42, "C 2p": 8, "the rest": 49}, "shares_of_the_highest_filled_state_percent": {"Cl 3p": 80, "C 2p": 10, "P 3p": 1, "the rest": 9}, "shares_of_the_lowest_empty_state_percent": {"Cl 3p": 40, "C 2p": 10, "the rest": 51}}, "ground_state": {"method": "r²SCAN+rVV10", "program": "our DFT code", "energy_above_hull_meV_per_atom": 136, "magnetic_order": "none"}, "notes_on_the_results": {"notes": ["Part of C 2p lies far down, among the s bands, which pull its lower mark down to −15.1 eV, and can pull its centre too, which comes out at −7.32 eV, so neither is given as a value.", "Part of P 3p lies far down, among the s bands, which pull its lower mark down to −15.5 eV, and can pull its centre too, which comes out at −7.39 eV, so neither is given as a value.", "The rest of the states lies in shells that aren't named, such as most elements' outer s, or in no orbital, as between the atoms. At the conduction-band bottom it is so large that the named shells are a poor description."]}, "run_times": {"this_property": ["Our DFT code, r²SCAN+rVV10 single point with density of states (24 atoms, 4×4×4 k-mesh, 7×7×7 k-mesh for the density of states): 20 s on 16 vCPUs (AMD EPYC)."]}}